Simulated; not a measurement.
{"formula": "Mg2ZnSb2", "space_group": "P3m1", "property": "second-order optical susceptibility", "method": {"name": "r²SCAN perturbation theory to third order, for the electrons at low frequency with the ions held", "program": "The DFT code, with our own scripts for the figures over directions", "known_error": "The error of these figures isn't known, since our tests against measurement counted no such run."}, "notes": ["The response has local fields but no excitons, and keeps r²SCAN's own gap, which is about 0.3 eV on its k-mesh, though a mesh can miss the band edges.", "The remaining notes are on the crystal's structure and ground state.", "With spin–orbit coupling a gap in r²SCAN is usually too narrow, so it needn't be nearer the real one than the gap without."], "caution": "Some of these results are doubtful; see the notes after them.", "values": {"powder_d_pm_per_V": null, "largest_d_with_pump_and_harmonic_polarised_alike_pm_per_V": null}, "structure": {"cell": {"a": 4.437, "c": 7.246}, "sites": [["Mg", "1a", 0, 0, 0], ["Mg", "1b", "1/3", "2/3", 0.3668], ["Zn", "1c", "2/3", "1/3", 0.7526], ["Sb", "1a", 0, 0, 0.6124], ["Sb", "1c", "2/3", "1/3", 0.1493]], "relaxed_in": "r²SCAN", "starting_structure": "a calculated one from the Materials Project"}, "ground_state": {"method": "r²SCAN", "program": "dft", "energy_above_hull_meV_per_atom": 19, "magnetic_order": "none"}, "notes_on_the_results": {"notes": ["This run failed a check, so its figures are only in these notes, as calculated, and aren't given as values. In r²SCAN the gap is only 0.17 eV, under our limit of 0.3 eV, below which a response of third order may be far off.", "d = χ⁽²⁾/2 in pm/V, with x along a and z along c: d₃₃ = +62.2, d₂₂ = +33.0, d₃₁ = +10.3, and symmetry gives the rest.", "Kurtz and Perry's root mean square over orientations, as for a powder, is 38.5 pm/V. With the pump and its harmonic polarised alike, d reaches 62.2 pm/V, along c.", "The electrons' refractive index at low frequency is 3.769 for light polarised across c and 3.896 along it. Miller's ratio, the powder's d over the cube of the mean susceptibility of 13.5, is 0.016 pm/V. The run bounds its own numerical error at 0.08 pm/V in an entry of d.", "Spin–orbit coupling, which this response leaves out, closes the crystal's calculated gap, and if it closes the real one these values don't hold.", "The remaining notes are on the crystal's structure and ground state.", "Learned potentials relaxed some other structures of this formula and put them higher, and DFT didn't calculate them, so one may still be lower.", "In r²SCAN, a gap as narrow as this crystal's is often half the real one, or less."]}, "run_times": {"this_property": ["r²SCAN DFPT Raman tensors and χ⁽²⁾ with their ground state (5 atoms, 100 k-points, 847-point k-mesh for the density and further k-points of its own for the field's response): 9.5 min on 16 vCPUs (AMD EPYC)."]}}